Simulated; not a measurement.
{"formula": "Sr3SnO", "space_group": "Pm-3m", "property": "point defect", "of": {"defect": "Sr vacancy"}, "method": {"name": "HSE06 supercell at one k-point, with the atoms held where r²SCAN+rVV10 left them after a search in PBEsol, and corrected for its size", "program": "VASP 6.6.1, with our DFT code for the band gap and the permittivities, and pydefect 0.10.1 for the correction", "known_error": "This sort of defect wasn't checked systematically, but donors' levels deeper than 0.1 eV were 0.3 eV from measured ones on average, and anion vacancies' 0.5 eV; those tests had no host whose gap r²SCAN closes."}, "notes": ["At a charge of 0 or above, the vacancy's holes can bond the anions around it in many ways. So further starting structures brought those anions together, or moved one towards the empty site. The most promising new structures, if any, were also relaxed in r²SCAN+rVV10, and count where it finds them clearly lower. A still lower one isn't ruled out.", "A shallow level's depth isn't the hybrid's own, since the model takes its mass and permittivity from the study in r²SCAN.", "The values leave out spin–orbit coupling."], "caution": "Some of these results are doubtful; see the notes after them.", "structure": {"cell": {"a": 5.121}, "sites": [["Sr", "3c", 0, 0.5, 0.5], ["Sn", "1a", 0, 0, 0], ["O", "1b", 0.5, 0.5, 0.5]], "relaxed_in": "r²SCAN+rVV10", "starting_structure": "a calculated one from the Materials Project"}, "values": {"host_band_gap_eV": 0.16, "stable_charges": [0, -1, -2], "transition_levels": [{"charges": "0/-1", "above_valence_band_eV": 0.0, "below_conduction_band_eV": 0.16, "kind": "shallow acceptor"}, {"charges": "-1/-2", "above_valence_band_eV": 0.0, "below_conduction_band_eV": 0.16, "kind": "shallow acceptor"}]}, "ground_state": {"method": "r²SCAN+rVV10", "program": "our DFT code", "energy_above_hull_meV_per_atom": 0, "magnetic_order": "none"}, "notes_on_the_results": {"notes": ["Charges from +2 to −2 were calculated, in a supercell of 50 atoms whose images lie 11.5 Å apart. There, at one mean-value k-point, away from Γ, VASP relaxed 17 defect structures with PBEsol, and then, with r²SCAN+rVV10, the best at each charge that the defect held. A relaxation stops, often at its first step in the second functional, once it is predicted to gain under 4 meV more in the first or 8 meV in the second, and that gain is counted. One that runs out of steps may have up to 50 meV left. The size correction (after Kumagai and Oba) uses a static permittivity of 47, from our DFT code's perturbation theory with r²SCAN. That functional gives this crystal next to no gap, so the permittivity is a rough one, from a coarse k-mesh that avoids the points of high symmetry.", "VASP then ran HSE06 on two of the defect's structures and on the perfect cell, with the atoms held. Those are the states that were stable in r²SCAN or might become so, and the hybrid hasn't tested any other charge. The valence-band top is the perfect cell's highest level, moved by r²SCAN's step from its k-point to the true top, and the gap of 0.2 eV is HSE06's by our DFT code.", "As the Fermi level rises through the gap, the defect's charge goes from 0 to −1, then −2. (0/−1) is shallow: no deeper state of its hole was found, and a hydrogen-like model with a calculated band mass of 0.16 free-electron masses binds it by under 0.01 eV. (−1/−2) is shallow: no deeper state of its hole was found, and a hydrogen-like model with a calculated band mass of 0.16 free-electron masses binds it by under 0.01 eV. No positive state was found to be stable in the gap.", "Counting from the valence-band top, the study from r²SCAN+rVV10's energies, in the same gap, has (0/−1) shallow, under 0.01 eV from the valence-band top by a hydrogen-like model; (−1/−2) shallow, under 0.01 eV from the valence-band top by a hydrogen-like model.", "At a charge of −2, its 2 nearest O (at first 2.56 Å away) move about 0.15 Å outwards.", "In HSE06 some of the charge is in a band at a charge of −1, so that state is left out.", "These further numbers aren't settled. A state at a charge of −1 isn't counted, since some of the charge is in a band. If it is counted, then by HSE06's own states, at −1 and −2, (−1/−2) lies 0.41 eV inside the valence band. The energy of so spread a hole depends on the cell. At its one k-point, the perfect crystal's highest filled level lies 0.61 eV below the valence-band top, and the hole gains up to 0.10 eV by exchange with itself.", "With so narrow a gap in r²SCAN the bands are far from parabolic, so the band mass is rough, and so is a shallow level's depth.", "In r²SCAN+rVV10 the crystal's bands meet or nearly do, so its step to the valence-band top is rough.", "The remaining notes are on the crystal's structure and ground state.", "The ground state's bands, in r²SCAN+rVV10, touch or overlap only slightly, and that functional can close a real gap."]}, "run_times": {"this_property": ["Our DFT code, r²SCAN single point, 2 runs (5 atoms): 6 s (5×5×5 k-mesh) and 9 s (686 k-points) on 4 vCPUs (AMD EPYC).", "Our DFT code, r²SCAN single point with band energies, 4 runs (5 atoms): from 5 s (128 k-points, bands at 4 k-points) to 22 s (500 k-points, bands at 204 k-points) on 4 vCPUs (AMD EPYC), summing to 47 s.", "Our DFT code, HSE06 single point (5 atoms, 108 k-points): 8 s on 16 vCPUs (AMD EPYC).", "Our DFT code, HSE06 single point with band energies, 3 runs (5 atoms, 108 k-points, bands at 2 k-points): 16 to 23 s each on 16 vCPUs (AMD EPYC), summing to 59 s.", "Our DFT code, r²SCAN DFPT permittivity and Born charges with their ground state (5 atoms, 54 k-points): 31 s on 4 vCPUs (AMD EPYC).", "Our DFT code, r²SCAN DFPT Γ-point phonons with their ground state (5 atoms, 54 k-points): 1.8 min on 4 vCPUs (AMD EPYC).", "pydefect, finite-size charge corrections, 18 runs: 2 to 3 s each on 4 vCPUs, summing to 43 s.", "Its runs, timed or not, include those on the perfect crystal, and the semilocal search for the defect's structures."]}}